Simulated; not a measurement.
{"formula": "Y5Hf", "space_group": "Cmmm", "property": "plasma frequency and Fermi velocity", "method": {"name": "r²SCAN", "program": "The DFT code and BoltzTraP2 26.3.1", "known_error": "In our tests on 28 metals, its plasma frequencies missed the measured ones by 13% in the median and were mostly too high, most of all in the magnets Fe and FeSn, at 1.7 and 2.6 times the measured."}, "notes": ["BoltzTraP2 interpolated the bands from 216 irreducible k-points. The sums over the Fermi surface are at 300 K, without spin–orbit coupling. The plasma frequency is Drude's, unscreened. All electrons are taken to have one mean free path λ, which isn't calculated. Correlations that make electrons heavier are left out.", "These are the figures of the magnetic order that is given, and can change much with that order.", "The remaining notes are on the crystal's structure and ground state.", "r²SCAN can give a metal moments that are too large, or that the real one lacks, and can choose the wrong order."], "caution": "The crystal's structure or ground state is in some doubt; see the notes after the results.", "values": {"plasma_frequency_eV": 2.78, "rms_fermi_velocity_1e5_m_per_s": 2.82, "resistivity_times_mean_free_path_1e-16_ohm_m2": 19.2, "lowest_plasma_frequency_eV": 2.56, "highest_plasma_frequency_eV": 2.88, "resistivity_times_mean_free_path_along_best_axis_1e-16_ohm_m2": 17.7, "resistivity_times_mean_free_path_along_worst_axis_1e-16_ohm_m2": 22.7, "spin_polarisation_of_current_percent": -55}, "structure": {"cell": {"a": 4.969, "b": 14.978, "c": 4.991}, "sites": [["Y", "2a", 0, 0, 0], ["Y", "4i", 0, 0.3407, 0], ["Y", "4j", 0, 0.1581, 0.5], ["Hf", "2c", 0.5, 0, 0.5]], "relaxed_in": "r²SCAN", "starting_structure": "a calculated one from the Alexandria database"}, "ground_state": {"method": "r²SCAN", "program": "dft", "energy_above_hull_meV_per_atom": 162, "magnetic_order": "ferromagnetic", "kind_of_order_is_decided_in_this_method": false}, "notes_on_the_results": {"notes": ["The plasma frequency is 2.88 eV along a, 2.87 along c and 2.56 along b, with a root mean square of 2.78.", "The resistivity times λ is 17.7 × 10⁻¹⁶ Ω m² along a, 17.9 along c and 22.7 along b, with a harmonic mean of 19.2.", "The mean plasma frequency is 1.31 eV for the majority spin and 2.44 eV for the minority spin, which add in squares. In these sums the two spins have 0.42 and 0.73 states per eV and atom, with root-mean-square velocities of 2.20 and 3.12 × 10⁵ m/s. With one relaxation time, the current's spin polarisation is 55%, in favour of the minority spin.", "The remaining notes are on the crystal's structure and ground state.", "The magnetic order is undecided, since the lowest states are too close to rank with confidence."]}, "run_times": {"this_property": ["r²SCAN single point with band energies, 3 runs (6 atoms, 640 k-points, spin-polarised): from 22 s (bands at 84 k-points) to 41 s (bands at 216 k-points) on 16 vCPUs, summing to 88 s.", "BoltzTraP2, band interpolation and Boltzmann transport, 2 runs (6 atoms, 18 bands): 6 s (84 irreducible k-points) and 6 s (216 irreducible k-points) on 4 vCPUs (AMD EPYC).", "Together these used 24 vCPU-minutes."]}}